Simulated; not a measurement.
{"formula": "KTlF2", "space_group": "P2_1/m", "property": "relaxed structure and formation energy", "method": {"name": "r²SCAN", "program": "our DFT code", "known_error": "On oxides and halides in our tests, it missed measured formation enthalpies by 0.07 eV per atom and volumes by 1% on average. Its competing phases and elements may have used any of our builds. Put on one zero, their energies agreed within 0.13 meV per atom in nine of ten, but about one magnetic run in fifty ended in another state."}, "notes": ["A learned potential took the relaxation's first steps, and DFT finished it. No distortion of lower symmetry was looked for, except any that an order of spins or orbitals brings, so the crystal may be unstable against one.", "The values with spin–orbit coupling rest on a further run, with no atom moved. All the others leave it out. In our tests on six compounds, our DFT code and VASP differed by 0.01 eV per atom on average in the coupling's effect on the formation energy.", "The hull is built from a list of measured and predicted phases of these elements, in the same method. Most of those were relaxed by a learned potential and then loosely by DFT, which in a few left the potential's cell as it was.", "Without spin–orbit coupling, which lowers free atoms of Tl, Pb, Bi and Po, the cohesive energy is too high.", "A label such as F1 counts that element's sites, in the structure's order.", "The formation energy is relative to bcc K, hcp Tl and F₂ molecules.", "Without spin–orbit coupling, the gap in r²SCAN of a halide of Tl or Pb is typically about 10% too narrow.", "With spin–orbit coupling a gap in r²SCAN is usually too narrow, so it needn't be nearer the real one than the gap without."], "values": {"formation_energy_eV_per_atom": -2.382, "energy_above_hull_meV_per_atom": 24, "cohesive_energy_eV_per_atom": 3.55, "band_gap_eV": 3.42, "gap_is_direct": false, "least_direct_gap_eV": 3.57, "density_g_per_cm3": 5.78, "volume_Å3_per_atom": 20.23, "magnetic_order": "none", "formation_energy_with_spin_orbit_eV_per_atom": -2.339, "band_gap_with_spin_orbit_eV": 3.24, "least_direct_gap_with_spin_orbit_eV": 3.29, "dimensions_of_bonding": 3, "is_polar": false, "nearest_neighbours_Å": {"Tl–F": 2.44, "K–F": 2.66}, "neighbours": {"K": "6 F at 2.66 to 2.91 Å [KF₆ octahedron, angles 78 to 104°]", "Tl": "5 F at 2.44 to 2.85 Å [1 more F at 3.19 Å]", "F1": "2 Tl at 2.57 and 2.85 Å and 4 K (2 at 2.66, 1 at 2.73 and 1 at 2.91 Å)", "F2": "3 Tl (1 at 2.44 and 2 at 2.73 Å) and 2 K at 2.74 Å"}, "shortest_distances_of_other_pairs_Å": {"Tl–Tl": 3.69, "K–Tl": 3.76, "K–K": 3.78}, "lowest_mixture_of_other_formulas": [{"formula": "KF", "space_group": "Fm-3m", "share_of_atoms": 0.5, "formation_energy_eV_per_atom": -2.929, "structure_is_from": "the Materials Project"}, {"formula": "TlF", "space_group": "Pbcm", "share_of_atoms": 0.5, "formation_energy_eV_per_atom": -1.882, "structure_is_from": "the Materials Project"}], "energy_above_that_mixture_meV_per_atom": 24}, "structure": {"cell": {"a": 5.41, "b": 5.314, "c": 5.63, "beta": 91.09}, "sites": [["K", "2e", 0.0015, 0.25, 0.2617], ["Tl", "2e", 0.5088, 0.25, 0.7729], ["F", "2e", 0.0337, 0.25, 0.747], ["F", "2e", 0.5028, 0.25, 0.3392]], "relaxed_in": "r²SCAN", "before_relaxation": {"source": "a calculated one from the Open Quantum Materials Database", "space_group": "P2_1/m", "cell": {"a": 5.318, "b": 5.163, "c": 5.6, "beta": 90.5}, "sites": [["K", "2e", 0.0121, 0.25, 0.2608], ["Tl", "2e", 0.5157, 0.25, 0.7793], ["F", "2e", 0.0362, 0.25, 0.7511], ["F", "2e", 0.5179, 0.25, 0.332]]}}, "notes_on_the_results": {"notes": ["Through its 5 F, Tl shares edges with 2 Tl, and corners with 4 Tl (Tl–F–Tl 153 to 174°). That count leaves out K.", "Another structure of this formula, one from Alexandria in space group R-3m, lies 4 meV per atom above the crystal, which counts as a tie, and has nearly the same volume.", "No moments survive from a start with parallel spins.", "The band gap is indirect, from a point near k = (0.5, 0.36, −0.5) to a point near k = (0.05, 0.38, −0.5). The least direct gap lies at a point near k = (0.5, 0.36, −0.5). Here k is in the reciprocal axes of the conventional cell."]}, "run_times": {"relaxation_and_ground_state": ["The learned potential PET-MAD, first guess at the structure, which DFT may not use (8 atoms): 15 s on 4 vCPUs (Intel Xeon).", "Our DFT code, r²SCAN single point, 3 runs (8 atoms): from 5 s (36 k-points) to 6 s (250 k-points) on 4 vCPUs, summing to 17 s.", "Our DFT code, r²SCAN relaxation (8 atoms, 54 k-points, 5 steps): 5 s on 4 vCPUs (AMD EPYC).", "Our DFT code, r²SCAN single point with band energies, 5 runs (8 atoms, 54 k-points): from 4 s (bands at 23 k-points) to 8 s (bands at 127 k-points) on 4 vCPUs (AMD EPYC), summing to 25 s.", "Our DFT code, r²SCAN+SOC single point with band energies (8 atoms, 36 k-points, bands at 14 k-points): 8 s on 4 vCPUs (AMD EPYC).", "Our DFT code, r²SCAN+SOC single point with band energies (8 atoms, 36 k-points, with a search for the band edges over many further k-points): 10 s on 16 vCPUs (Intel Xeon).", "Together these used 7.3 vCPU-minutes."]}}